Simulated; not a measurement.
{"series": "Selective deposition: a layer of each inhibitor on a disordered RuO₂ layer on Ru(0001), with 3.8 OH per nm² (a model of ruthenium's native oxide)", "what_changes": "the inhibitor", "about": "These values are gathered from the members' own records, and the series may have further members that aren't given here. A pair of members is compared in the methods that have both. The methods disagree on it if two put it in opposite orders, each by more than any stated margin, and it's otherwise too close to tell if one is within that margin. Signs are counted likewise. A percentage is null where the mean size is within the margin. Agreement between methods doesn't show that they're right.", "quantities": [{"quantity": "the energy of adding the first molecule, in eV", "methods_and_checks": ["Plane-wave PAW DFT on slabs in the DFT code, with no zero-point terms. Learned potentials proposed the packings, r²SCAN+rVV10 relaxed them, and any other method is a single point on those. Each energy is that of its own equation, and the full layer is by our own criterion. A lower packing may exist. This method's transition states missed our check against measurements: r²SCAN+rVV10 put 18 of 19, mostly of small molecules on silicon and metals, lower against the gas than experiments do, and was off by 0.38 eV on average (76% of their mean size, or 3.7 decades in a rate at 250 °C), and rev-vdW-DF2 by 0.30 eV (59%). A second check judged r²SCAN+rVV10's mean errors by pass marks that we fixed beforehand. Its measurements are mostly of small molecules, and its desorptions mostly of weakly bound ones, near 200 K. The 55 free-energy barriers to desorption from metals were 22% off, mostly too high, which passes, but is no better than guessing one value for all (rev-vdW-DF2 was 30% off, mostly too low, and misses). Without Au and Ag r²SCAN+rVV10's error is 32%, which would miss. The 31 on bare oxides and graphite were 18% off, which passes (rev-vdW-DF2 was 29% off, and misses). The 20 prefactors of desorption were 1.5 decades off, mostly too high, which only just passes, but is no better than guessing one value for all. The 16 free-energy barriers to a first reaction on metals were 26% off, mostly too low, which misses (rev-vdW-DF2 was 26% off, mostly too low, and misses). The 14 free-energy barriers to a layer's decomposition on metals were 51% off, mostly too high, which misses, and is no better than guessing one value for all (rev-vdW-DF2 was 50% off, and misses). The worst was four times too high, in a perfect layer that left its fragments no free site, and 3 more layers gave no value. The 10 chances that a precursor reacts at a collision were 4.2 decades off, too high in 8, which misses, and is no better than guessing one value for all (rev-vdW-DF2 was 4.0 decades off, too high in 8, and misses). About half of those references are our estimates from the dose that saturates a face, whereas the calculation is for its best site. The 12 chances that H₂ or CH₄ reacts at a collision with a metal were 1.6 decades off, too high in 12, which passes (rev-vdW-DF2 was 1.0 decades off, too high in 10, and passes). The 43 full layers' densities were 27% off, which misses. On metals the outcome was right for 42 of 43 molecules that react on heating, and 18 of 27 that leave whole, which misses. Another 5 of its slowest cases hadn't ended. No rate was checked for a precursor of Mo, Ru or Hf, on a native oxide, or for any precursor on a layer. The agreement is also counted without RPBE, for lack of a dispersion term. These are calculated steps on ideal slabs, and no forecast of whether or where a film grows, even where the methods agree. A rule that we built on such steps called 22 of 50 published cases of selective deposition rightly (44%), where always saying “no selectivity” gets 25."], "members": [{"member": "AcOH [acetic acid]", "note": "AcOH + OH* → C₂H₃O₂* + H₂O, up to 3.8 per nm². Its own record lists a doubt.", "r²SCAN+rVV10": -1.12, "rev-vdW-DF2": -1.0, "optB88-vdW": -1.07, "RPBE": -0.58}, {"member": "BuPO₃H₂ [butylphosphonic acid]", "note": "BuPO₃H₂ + OH* → PC₄H₁₀O₃* + H₂O, up to 3.8 per nm². Its own record lists a doubt.", "r²SCAN+rVV10": -1.86, "rev-vdW-DF2": -1.62, "optB88-vdW": -1.79, "RPBE": -0.57}, {"member": "BuSH [butanethiol]", "note": "BuSH + OH* → C₄H₉S* + H₂O, up to 3.8 per nm². Its own record lists a doubt.", "r²SCAN+rVV10": -1.6, "rev-vdW-DF2": -1.51, "optB88-vdW": -1.59, "RPBE": -0.68}, {"member": "EtOH [ethanol]", "note": "EtOH + OH* → C₂H₅O* + H₂O, up to 3.8 per nm². Its own record lists a doubt.", "r²SCAN+rVV10": -0.41, "rev-vdW-DF2": -0.36, "optB88-vdW": -0.44, "RPBE": 0.12}, {"member": "Hacac [acetylacetone (enol)]", "note": "Hacac + OH* → C₅H₇O₂* + H₂O, up to 2.5 per nm². Its own record lists a doubt.", "r²SCAN+rVV10": -1.01, "rev-vdW-DF2": -0.79, "optB88-vdW": -0.96, "RPBE": -0.13}, {"member": "Si(nPr)(OMe)₃ [trimethoxy(propyl)silane]", "note": "Si(nPr)(OMe)₃ → SiC₅H₁₃O₂* + CH₃O*, up to 1.3 per nm². Its own record lists a doubt.", "r²SCAN+rVV10": -2.2, "rev-vdW-DF2": -1.58, "optB88-vdW": -1.93, "RPBE": 0.51}, {"member": "SiMe₂(NMe₂)₂ [bis(dimethylamino)dimethylsilane]", "note": "SiMe₂(NMe₂)₂ + H* → SiC₄H₁₂N* + C₂H₇N, up to 1.9 per nm². Its own record lists a doubt.", "r²SCAN+rVV10": -1.59, "rev-vdW-DF2": -1.2, "optB88-vdW": -1.38, "RPBE": -0.22}, {"member": "SiMe₃(NMe₂) [(dimethylamino)trimethylsilane]", "note": "SiMe₃(NMe₂) + H* → SiC₃H₉* + C₂H₇N, up to 2.5 per nm².", "r²SCAN+rVV10": -1.12, "rev-vdW-DF2": -0.94, "optB88-vdW": -1.1, "RPBE": -0.18}, {"member": "aniline", "note": "aniline + OH* → C₆H₆N* + H₂O, up to 3.8 per nm². Its own record lists a doubt.", "r²SCAN+rVV10": -0.81, "rev-vdW-DF2": -0.76, "optB88-vdW": -0.82, "RPBE": -0.23}, {"member": "hexyne [3-hexyne]", "note": "hexyne → C₆H₁₀*, up to 0.6 per nm². Its own record lists a doubt.", "r²SCAN+rVV10": -3.35, "rev-vdW-DF2": -3.1, "optB88-vdW": -3.19, "RPBE": -1.93}, {"member": "pyridine", "note": "pyridine → pyridine*, up to 1.9 per nm². Its own record lists a doubt.", "r²SCAN+rVV10": -1.69, "rev-vdW-DF2": -1.49, "optB88-vdW": -1.62, "RPBE": -0.61}], "agreement": {"margin": 0.03, "all methods but RPBE": {"on_each_member's_sign": {"agree": 11, "disagree": 0}, "on_each_pair's_order": {"agree": 50, "disagree": 1, "too_close_to_tell": 4}}, "all methods": {"on_each_member's_sign": {"agree": 9, "disagree": 2}, "on_each_pair's_order": {"agree": 35, "disagree": 15, "too_close_to_tell": 5}}, "rev-vdW-DF2 against r²SCAN+rVV10": {"on_each_member's_sign": {"agree": 11, "disagree": 0}, "on_each_pair's_order": {"agree": 50, "disagree": 1, "too_close_to_tell": 4}, "mean_difference": 0.219, "mean_absolute_difference_as_percent_of_the_mean_size": 14.4, "mean_absolute_difference_in_changes_between_members_as_percent_of_their_mean_size": 20.3}, "optB88-vdW against r²SCAN+rVV10": {"on_each_member's_sign": {"agree": 11, "disagree": 0}, "on_each_pair's_order": {"agree": 52, "disagree": 0, "too_close_to_tell": 3}, "mean_difference": 0.0791, "mean_absolute_difference_as_percent_of_the_mean_size": 5.7, "mean_absolute_difference_in_changes_between_members_as_percent_of_their_mean_size": 12.1}, "RPBE against r²SCAN+rVV10": {"on_each_member's_sign": {"agree": 9, "disagree": 2}, "on_each_pair's_order": {"agree": 35, "disagree": 15, "too_close_to_tell": 5}, "mean_difference": 1.11, "mean_absolute_difference_as_percent_of_the_mean_size": 73.2, "mean_absolute_difference_in_changes_between_members_as_percent_of_their_mean_size": 72.7}}}, {"quantity": "the mean energy of adding a molecule, up to the full layer, in eV", "methods_and_checks": ["Plane-wave PAW DFT on slabs in the DFT code, with no zero-point terms. Learned potentials proposed the packings, r²SCAN+rVV10 relaxed them, and any other method is a single point on those. Each energy is that of its own equation, and the full layer is by our own criterion. A lower packing may exist. This method's transition states missed our check against measurements: r²SCAN+rVV10 put 18 of 19, mostly of small molecules on silicon and metals, lower against the gas than experiments do, and was off by 0.38 eV on average (76% of their mean size, or 3.7 decades in a rate at 250 °C), and rev-vdW-DF2 by 0.30 eV (59%). A second check judged r²SCAN+rVV10's mean errors by pass marks that we fixed beforehand. Its measurements are mostly of small molecules, and its desorptions mostly of weakly bound ones, near 200 K. The 55 free-energy barriers to desorption from metals were 22% off, mostly too high, which passes, but is no better than guessing one value for all (rev-vdW-DF2 was 30% off, mostly too low, and misses). Without Au and Ag r²SCAN+rVV10's error is 32%, which would miss. The 31 on bare oxides and graphite were 18% off, which passes (rev-vdW-DF2 was 29% off, and misses). The 20 prefactors of desorption were 1.5 decades off, mostly too high, which only just passes, but is no better than guessing one value for all. The 16 free-energy barriers to a first reaction on metals were 26% off, mostly too low, which misses (rev-vdW-DF2 was 26% off, mostly too low, and misses). The 14 free-energy barriers to a layer's decomposition on metals were 51% off, mostly too high, which misses, and is no better than guessing one value for all (rev-vdW-DF2 was 50% off, and misses). The worst was four times too high, in a perfect layer that left its fragments no free site, and 3 more layers gave no value. The 10 chances that a precursor reacts at a collision were 4.2 decades off, too high in 8, which misses, and is no better than guessing one value for all (rev-vdW-DF2 was 4.0 decades off, too high in 8, and misses). About half of those references are our estimates from the dose that saturates a face, whereas the calculation is for its best site. The 12 chances that H₂ or CH₄ reacts at a collision with a metal were 1.6 decades off, too high in 12, which passes (rev-vdW-DF2 was 1.0 decades off, too high in 10, and passes). The 43 full layers' densities were 27% off, which misses. On metals the outcome was right for 42 of 43 molecules that react on heating, and 18 of 27 that leave whole, which misses. Another 5 of its slowest cases hadn't ended. No rate was checked for a precursor of Mo, Ru or Hf, on a native oxide, or for any precursor on a layer. The agreement is also counted without RPBE, for lack of a dispersion term. These are calculated steps on ideal slabs, and no forecast of whether or where a film grows, even where the methods agree. A rule that we built on such steps called 22 of 50 published cases of selective deposition rightly (44%), where always saying “no selectivity” gets 25."], "members": [{"member": "AcOH [acetic acid]", "note": "AcOH + OH* → C₂H₃O₂* + H₂O, up to 3.8 per nm². Its own record lists a doubt.", "r²SCAN+rVV10": -0.5, "rev-vdW-DF2": -0.37, "optB88-vdW": -0.47, "RPBE": 0.14}, {"member": "BuPO₃H₂ [butylphosphonic acid]", "note": "BuPO₃H₂ + OH* → PC₄H₁₀O₃* + H₂O, up to 3.8 per nm². Its own record lists a doubt.", "r²SCAN+rVV10": -1.15, "rev-vdW-DF2": -1.01, "optB88-vdW": -1.23, "RPBE": 0.22}, {"member": "BuSH [butanethiol]", "note": "BuSH + OH* → C₄H₉S* + H₂O, up to 3.8 per nm². Its own record lists a doubt.", "r²SCAN+rVV10": -1.26, "rev-vdW-DF2": -1.22, "optB88-vdW": -1.31, "RPBE": -0.37}, {"member": "EtOH [ethanol]", "note": "EtOH + OH* → C₂H₅O* + H₂O, up to 3.8 per nm². Its own record lists a doubt.", "r²SCAN+rVV10": -0.35, "rev-vdW-DF2": -0.31, "optB88-vdW": -0.38, "RPBE": 0.21}, {"member": "Hacac [acetylacetone (enol)]", "note": "Hacac + OH* → C₅H₇O₂* + H₂O, up to 2.5 per nm². Its own record lists a doubt.", "r²SCAN+rVV10": -0.49, "rev-vdW-DF2": -0.36, "optB88-vdW": -0.56, "RPBE": 0.54}, {"member": "Si(nPr)(OMe)₃ [trimethoxy(propyl)silane]", "note": "Si(nPr)(OMe)₃ → SiC₅H₁₃O₂* + CH₃O*, up to 1.3 per nm². Its own record lists a doubt.", "r²SCAN+rVV10": -1.84, "rev-vdW-DF2": -1.35, "optB88-vdW": -1.67, "RPBE": 0.81}, {"member": "SiMe₂(NMe₂)₂ [bis(dimethylamino)dimethylsilane]", "note": "SiMe₂(NMe₂)₂ + H* → SiC₄H₁₂N* + C₂H₇N, up to 1.9 per nm². Its own record lists a doubt.", "r²SCAN+rVV10": -1.26, "rev-vdW-DF2": -1.04, "optB88-vdW": -1.25, "RPBE": 0.05}, {"member": "SiMe₃(NMe₂) [(dimethylamino)trimethylsilane]", "note": "SiMe₃(NMe₂) + H* → SiC₃H₉* + C₂H₇N, up to 2.5 per nm².", "r²SCAN+rVV10": -0.93, "rev-vdW-DF2": -0.81, "optB88-vdW": -0.99, "RPBE": -0.06}, {"member": "aniline", "note": "aniline + OH* → C₆H₆N* + H₂O, up to 3.8 per nm². Its own record lists a doubt.", "r²SCAN+rVV10": -0.64, "rev-vdW-DF2": -0.61, "optB88-vdW": -0.73, "RPBE": 0.27}, {"member": "hexyne [3-hexyne]", "note": "hexyne → C₆H₁₀*, up to 0.6 per nm². Its own record lists a doubt.", "r²SCAN+rVV10": -3.35, "rev-vdW-DF2": -3.1, "optB88-vdW": -3.19, "RPBE": -1.93}, {"member": "pyridine", "note": "pyridine → pyridine*, up to 1.9 per nm². Its own record lists a doubt.", "r²SCAN+rVV10": -1.57, "rev-vdW-DF2": -1.31, "optB88-vdW": -1.45, "RPBE": -0.09}], "agreement": {"margin": 0.03, "all methods but RPBE": {"on_each_member's_sign": {"agree": 11, "disagree": 0}, "on_each_pair's_order": {"agree": 52, "disagree": 0, "too_close_to_tell": 3}}, "all methods": {"on_each_member's_sign": {"agree": 4, "disagree": 7}, "on_each_pair's_order": {"agree": 34, "disagree": 17, "too_close_to_tell": 4}}, "rev-vdW-DF2 against r²SCAN+rVV10": {"on_each_member's_sign": {"agree": 11, "disagree": 0}, "on_each_pair's_order": {"agree": 52, "disagree": 0, "too_close_to_tell": 3}, "mean_difference": 0.168, "mean_absolute_difference_as_percent_of_the_mean_size": 13.9, "mean_absolute_difference_in_changes_between_members_as_percent_of_their_mean_size": 16.0}, "optB88-vdW against r²SCAN+rVV10": {"on_each_member's_sign": {"agree": 11, "disagree": 0}, "on_each_pair's_order": {"agree": 52, "disagree": 0, "too_close_to_tell": 3}, "mean_difference": 0.01, "mean_absolute_difference_as_percent_of_the_mean_size": 6.5, "mean_absolute_difference_in_changes_between_members_as_percent_of_their_mean_size": 12.2}, "RPBE against r²SCAN+rVV10": {"on_each_member's_sign": {"agree": 4, "disagree": 7}, "on_each_pair's_order": {"agree": 35, "disagree": 16, "too_close_to_tell": 4}, "mean_difference": 1.19, "mean_absolute_difference_as_percent_of_the_mean_size": 98.4, "mean_absolute_difference_in_changes_between_members_as_percent_of_their_mean_size": 66.8}}}]}